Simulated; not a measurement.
{"material": "amorphous Hf₅₀Lu₃₉Si₁₁ oxynitride with 47% N", "nominal_atomic_percent": {"Hf": 20.31, "Lu": 15.84, "N": 27.91, "O": 31.47, "Si": 4.47}, "how_its_cells_were_made": "The learned potential PET-MAD-S 1.6 cooled 6 melts of about 100 atoms (starting temperature 4400 to 4500 K) at 98 to 300 K/ps, with its pressure corrected to DFT's, to 45% of their starting temperature, and then to 300 K in a few ps. VASP, in r²SCAN+rVV10 without spin, then relaxed each glass's atoms and volume at 0 K. Springs kept the hot anions from pairing. So fast a quench leaves more disorder than a real glass has, and the composition may really crystallise or unmix.", "cell": "Number 4 of 6. One cell's values scatter about the glass's.", "atoms_in_the_cell": {"Hf": 20, "Lu": 16, "N": 28, "O": 32, "Si": 5}, "structure": {"method": "A learned potential's quench, last relaxed in r²SCAN+rVV10 by our DFT code.", "cubic_cell_side_angstrom": 11.191, "positions_angstrom": {"Hf": [[6.01, 2.75, 0.92], [5.23, 10.84, 6.53], [2.9, 4.02, 1.96], [0.95, 4.49, 5.71], [2.86, 4.65, 8.15], [6.72, 8.05, 11.06], [9.08, 7.66, 2.22], [3.69, 5.44, 4.6], [0.16, 7.95, 5.9], [8.65, 9.4, 5.62], [3.25, 1.72, 7.79], [0.58, 4.81, 0.02], [3.43, 7.56, 7.03], [5.27, 10.64, 10.03], [8.07, 2.35, 3.23], [6.19, 2.19, 9.14], [9.92, 4.88, 3.69], [8.88, 11.02, 8.97], [10.28, 1.84, 0.92], [6.35, 5.9, 2.38]], "Lu": [[0.93, 2.24, 3.25], [7.68, 0.02, 1.08], [8.47, 4.46, 0.2], [5.86, 5.45, 9.14], [11.03, 9.91, 0.21], [11.01, 10.22, 3.35], [8.23, 6.2, 5.81], [9.56, 7.24, 9.1], [0.08, 2.62, 8.72], [2.45, 1.31, 0.46], [6.84, 8.29, 7.82], [1.03, 10.05, 8.62], [4.61, 1.64, 4.18], [1.25, 7.12, 2.5], [11.12, 0.87, 6.04], [6.16, 3.74, 6.21]], "N": [[1.6, 8.49, 7.23], [2.29, 5.72, 0.74], [1.73, 3.02, 7.16], [7.1, 9.73, 9.76], [7.44, 7.0, 9.55], [6.66, 5.68, 7.14], [8.28, 3.94, 4.96], [8.98, 1.37, 5.62], [1.12, 3.13, 1.09], [7.11, 4.04, 2.21], [1.85, 4.59, 3.81], [10.88, 3.04, 4.89], [4.23, 5.66, 2.54], [7.92, 1.56, 8.28], [4.56, 3.39, 8.18], [10.74, 0.44, 8.18], [6.66, 3.8, 10.38], [0.55, 0.4, 1.41], [10.7, 5.96, 5.32], [3.05, 8.13, 1.51], [4.89, 0.55, 8.43], [4.79, 3.77, 4.65], [2.53, 5.7, 6.42], [9.27, 7.91, 6.9], [6.14, 1.05, 10.91], [6.22, 1.48, 5.93], [4.33, 7.38, 5.13], [7.52, 10.46, 6.96]], "O": [[8.2, 2.2, 0.99], [10.92, 8.55, 1.73], [4.58, 8.74, 10.55], [5.35, 9.95, 4.67], [10.6, 9.96, 5.63], [7.77, 6.52, 1.02], [0.99, 0.46, 4.31], [4.04, 2.98, 0.61], [3.03, 2.03, 2.78], [0.91, 8.39, 4.13], [10.12, 5.87, 10.56], [10.55, 6.01, 2.11], [2.08, 1.13, 9.4], [9.97, 3.54, 7.29], [9.09, 9.02, 3.68], [9.95, 3.21, 2.46], [9.18, 0.6, 2.63], [9.42, 0.22, 10.92], [6.15, 7.87, 3.04], [8.31, 6.26, 3.57], [8.17, 9.05, 1.02], [4.86, 9.01, 7.49], [10.35, 9.18, 9.46], [6.99, 8.08, 5.48], [1.84, 9.45, 10.57], [6.31, 1.4, 2.68], [10.22, 3.2, 10.58], [5.25, 6.51, 0.43], [3.76, 10.76, 0.48], [3.56, 0.71, 6.03], [1.32, 4.45, 9.43], [3.91, 6.35, 8.65]], "Si": [[5.6, 8.33, 4.51], [3.73, 6.61, 1.17], [7.68, 0.99, 6.65], [3.24, 9.21, 0.26], [9.44, 3.03, 5.83]]}}, "density": {"method": "The volume that VASP's r²SCAN+rVV10 gave after the learned potential's quench.", "known_error": "It was 4% from the measured density (root mean square) in 45 oxide glasses and dense films.", "g_per_cm3": 8.79}, "thermal_conductivity": {"method": "Calculated by the harmonic theory of Allen and Feldman, in r²SCAN+rVV10 without spin, by our plane-wave PAW DFT code. That relaxed the cell's atoms again at its volume, to 0.003 eV/Å, and found its force constants by perturbation theory, at 500 eV and Γ. They were interpolated to 4×4×4 wavevectors, with the long-ranged forces of the Born charges. A mode's diffusivity sums its couplings to the others by the heat flux, and we gave that sum's delta function a Gaussian's standard deviation of 1.1 meV, which is four spacings of the lower half of the modes. The modes have Bose–Einstein statistics, and the structure is frozen at every temperature. Anharmonicity, the long free paths of sound waves, any electrons' heat and a film's interfaces are left out.", "known_error": "It usually reads low, and it failed its check on films. For about 55 bulk oxide glasses at room temperature, it gave a median 0.8 of the measured value, and 0.65 to 1.1 for eight in ten. About a quarter of those were measured as diffusivities, which we multiplied by our own heat capacities. For 19 oxide and nitride films the median was 0.8 too, but that range was 0.5 to 1.6, and it predicted the changes between one laboratory's films no better than assuming none. In–Zn and In–Ga–Zn oxides read 0.45 to 0.75, and no oxide of Hf or Zr could be checked. Other temperatures are nearly unchecked, and the cold values can be much lower still, as Si₃N₄'s was at 100 K.", "at_300_k_w_per_m_k": 0.623, "along_x_y_and_z_at_300_k_w_per_m_k": [0.609, 0.662, 0.599], "by_temperature_w_per_m_k": {"100 K": 0.327, "150 K": 0.432, "200 K": 0.515, "250 K": 0.578, "300 K": 0.623, "400 K": 0.681, "500 K": 0.714, "600 K": 0.734}}, "dielectric_response": {"method": "Perturbation theory in r²SCAN+rVV10 by our DFT code, on a shifted 2×2×2 mesh, with the ions' part from the harmonic modes at Γ. One soft mode can dominate that part in a cell.", "known_error": "These weren't themselves checked against measurements. In 356 oxide cells both constants were a median 2% above those of a method in VASP, whose static constant erred by about 25% against measured oxides. That one was 1.6 to 1.8 times too high for five of nine films with much La or Zr, and only 0.4 to 0.6 of the four highest measured constants, those of Nb₂O₅, SrTa₂O₆, LaLuO₃ and a bismuth borate.", "electronic_dielectric_constant": 5.09, "static_dielectric_constant": 17.6, "mean_born_charges_e": {"Hf": 4.52, "Lu": 3.54, "N": -3.0, "O": -2.49, "Si": 3.34}}, "notes_on_the_results": {"remarks": ["1 of the 6 melts showed Bragg peaks at first, and ended amorphous only when cooled again, faster."]}, "run_times": ["r²SCAN+rVV10 relaxation, perturbation theory with a field and Allen–Feldman sums in our DFT code (101 atoms): 910 s on 16 vCPUs (AMD EPYC)."]}